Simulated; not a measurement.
{"formula": "BaTiO3", "space_group": "R3m", "property": "a dopant's or impurity's charge states, levels and formation energy", "of": {"defect": "Bi on Ti's site"}, "series": ["Guests on Ti's site in BaTiO3 (R3m)", "Bi on Ti's site in different crystals"], "results": {"r²SCAN": {"method": {"name": "r²SCAN supercell at one k-point, searched from several starting structures in PBEsol, corrected for its size, and set against HSE06's band edges, with the energies of the states that are stable or nearly so from a larger supercell of 130 atoms", "program": "VASP 6.6.1 for the supercells and the alignment of the band edges, and our DFT code for the host's permittivities, gap in HSE06 and competing phases, with our own scripts for the search, the relaxations and the size correction", "known_error": "As it's run here, 16 levels of single donors were 0.12 eV from measured ones on average, or 39% of their mean depth. It gave no value for 4 more, which may be the harder ones. The tests of the method as it's run here weren't blind: the calculation, and our rules for which values count, were refined after results on those cases had been seen, though nothing was fitted to them. With earlier builds and no larger supercell, a blind test missed our pass mark on 20 donors, whose depths were 0.15 eV from measured ones on average (75% of the mean depth). Formation energies were checked only for 8 interstitial 3d metals in Si, and were 0.43 eV (16%) from measured ones on average, and mostly too low.", "formation_energies": "They are VASP's, all lowered by 0.07 eV, which is our DFT code's difference from it on single points at a charge of +1, each with its own elements. That is because VASP's PAW files here are lighter. At a charge of −1 the shifted energy still lies about 0.20 eV below our DFT code's."}, "values": {"host_band_gap_in_HSE06_eV": 3.96, "stable_charges": [1, -1], "transition_levels": [{"charges": "+1/-1", "above_valence_band_eV": 2.07, "below_conduction_band_eV": 1.89}], "formation_energy_with_fermi_level_at_valence_band_top_eV": {"+1": -1.29, "0": 0.93, "-1": 2.85}, "formation_energy_with_fermi_level_in_mid_gap_eV": 0.69, "growth_for_these_energies": {"favours_the_defect": "most", "chemical_potentials_from_elements_at_0_K_eV": {"Bi": -1.72, "Ti": -8.81}, "in_equilibrium_with": ["solid BaBiO₃ from the Materials Project"]}, "capture_of_a_carrier": {"charge_before": 0, "captures": "electron", "zero_phonon_line_eV": 2.04, "relaxation_energy_eV": 0.88, "mean_phonon_energy_meV": 88, "huang_rhys_factor": 9.9, "classical_barrier_to_nonradiative_capture_eV": 0.38, "emission_peak_if_radiative_eV": 1.16, "emission_width_at_300_K_eV": 0.68}}, "bader_charges": {"method": "Bader's partition of r²SCAN's density in our DFT code, on VASP's structures and spins, in units of e. They are usually much smaller than formal charges.", "by_the_cell's_charge": {"+1": {"guest": 2.64, "atom_that_it_replaces": 2.3, "nearest_neighbours": [{"element": "O", "count": 6, "mean_charge": -1.27, "in_the_perfect_crystal": -1.29}]}, "−1": {"guest": 1.98, "atom_that_it_replaces": 2.3, "nearest_neighbours": [{"element": "O", "count": 6, "mean_charge": -1.29, "in_the_perfect_crystal": -1.29}]}}}, "second_code": {"method": "Our DFT code repeated the stable states in r²SCAN as single points on VASP's structures and spins, with its own PAW files and its own energies of the elements. It then searched each for a lower electronic state, with the spin free and the atoms held. The structures, the band edges, any change in a larger supercell and any hydrogen-like estimate are taken from the first calculation, so those aren't checked.", "levels_above_valence_band": {"(+1/−1)": {"VASP_eV": 2.07, "dft_eV": 2.17, "difference_as_percent_of_the_gap": 2.6}}, "formation_energy_from_the_elements_in_mid_gap": {"VASP_eV": 7.85, "dft_eV": 7.78, "difference_as_percent": -0.9}, "search_by_charge": {"+1": "It found no state more than 0.05 eV lower.", "−1": "It found no state more than 0.05 eV lower."}}, "g0w0": {"method": "Our DFT code ran G₀W₀ from r²SCAN, without spin–orbit coupling, on the host's own cell, with a k-mesh of 4×4×4, and on the defect's closed shells, with the supercell's 60 sites and one k-point. A closed shell's quasiparticle gives the level with the atoms held, and our own code corrects that for the cell's size, taking its charge as a point. VASP's energy of the relaxation that follows is added where an electron leaves, and subtracted where one arrives. A level that takes several electrons at once is the mean of its steps. These levels weren't converged in the cell's size or checked against measurements, and a d or f level can depend strongly on the functional from which G₀W₀ starts.", "host's_gap_eV": 4.08, "levels": {"(+1/−1)": {"r²SCAN's_level_as_percent_of_HSE06's_gap": 52, "G₀W₀'s_level_above_its_valence_band_eV": 2.02, "as_percent_of_its_gap": 50, "steps": [{"from_charge": 1, "to_charge": 0, "G₀W₀'s_level_with_the_atoms_held_eV": 3.34, "r²SCAN's_relaxation_energy_eV": 1.02, "change_in_a_larger_supercell_eV": -0.04}, {"from_charge": -1, "to_charge": 0, "G₀W₀'s_level_with_the_atoms_held_eV": 1.01, "r²SCAN's_relaxation_energy_eV": 0.71, "change_in_a_larger_supercell_eV": 0.04}]}}}}, "HSE06": {"method": {"name": "HSE06 supercell at one k-point, with the atoms relaxed from where r²SCAN left them after a search in PBEsol, and corrected for its size, with r²SCAN's changes of energy in a larger supercell of 130 atoms", "program": "Our DFT code, after the semilocal runs in VASP 6.6.1, with our own scripts for the search, the relaxations and the size correction", "known_error": "As it's run here, 19 levels of single donors were 0.10 eV from measured ones on average, or 32% of their mean depth. It gave no value for 1 more, which may be the harder ones. The tests of the method as it's run here weren't blind: the calculation, and our rules for which values count, were refined after results on those cases had been seen, though nothing was fitted to them. With an earlier build of VASP, no larger supercell and the atoms held, a blind test missed our pass mark on 20 donors, whose depths were 0.13 eV from measured ones on average (59% of the mean depth)."}, "values": {"host_band_gap_eV": 4.16, "stable_charges": [1, -1], "transition_levels": [{"charges": "+1/-1", "above_valence_band_eV": 2.11, "below_conduction_band_eV": 2.05}]}}, "DD-RSH-CAM": {"method": {"name": "DD-RSH-CAM supercell at one k-point, with the atoms relaxed from where r²SCAN left them after a search in PBEsol, and corrected for its size, with r²SCAN's changes of energy in a larger supercell of 130 atoms", "program": "Our DFT code, after the semilocal runs in VASP 6.6.1, with our own scripts for the search, the relaxations and the size correction", "known_error": "As it's run here, 20 levels of single donors were 0.15 eV from measured ones on average, or 50% of their mean depth, and mostly too deep. The tests of the method as it's run here weren't blind: the calculation, and our rules for which values count, were refined after results on those cases had been seen, though nothing was fitted to them. With an earlier build of VASP, no larger supercell and the atoms held, a blind test missed our pass mark on 17 donors, whose depths were 0.19 eV from measured ones on average (79% of the mean depth)."}, "values": {"host_band_gap_eV": 5.19, "stable_charges": [1, -1], "transition_levels": [{"charges": "+1/-1", "above_valence_band_eV": 2.64, "below_conduction_band_eV": 2.55}]}}}, "agreement": "The functionals r²SCAN, HSE06 and DD-RSH-CAM agree that this defect can turn positive (a donor level) or negative (an acceptor level), and that it is stable at a charge of +1 and −1. A level counts here however deep it is, and needn't dope the crystal. The one level that can be compared is (+1/−1): r²SCAN, HSE06 and DD-RSH-CAM put it 52%, 51% and 51% of the way up their gaps, and differ by 1% of the gap. These results aren't independent: the hybrids start from r²SCAN's structures and spins, or from each other's, and try no other charge, and r²SCAN takes HSE06's band edges.", "formation_energy_from_the_elements_in_mid_gap": {"about": "The guest comes from its element at 0 K, and any atom that it replaces returns to its own, so no compound limits their chemical potentials. The Fermi level is in the middle of HSE06's gap, and each method has its own lowest charge there. The elements have r²SCAN's structures and magnetic orders in each method, but for weak moments and moves worth under 0.05 eV, and any change that r²SCAN found in a larger supercell is added in each. Unless it's noted otherwise, the r²SCAN and rev-vdW-DF2 values are VASP's, shifted by our DFT code's difference from it on single points in r²SCAN. The HSE06 value comes from the same code and supercells as its levels, with no dispersion forces. The rev-vdW-DF2 value comes from single points in VASP on r²SCAN's structures and spins, at each charge within 0.5 eV of the lowest in r²SCAN. HSE06's and rev-vdW-DF2's formation energies haven't been checked against measurements. The charge in mid-gap is +1 in r²SCAN, +1 in HSE06, −1 in rev-vdW-DF2. HSE06's value rests on elemental Ti, and a hybrid is poorly suited to a metal with partly filled d bands.", "r²SCAN": {"program": "VASP, shifted towards our DFT code", "charge": 1, "energy_eV": 7.78}, "HSE06": {"program": "our DFT code", "charge": 1, "energy_eV": 8.04, "by_charge_with_fermi_level_at_valence_band_top_eV": {"+1": 5.96, "−1": 10.18}}, "rev-vdW-DF2": {"program": "VASP, shifted towards our DFT code", "charge": -1, "energy_eV": 7.58}, "agreement": {"on_the_sign": "they agree", "spread_eV": 0.46, "spread_as_percent_of_the_mean_size": 6}}, "explaining_quantities": {"about": "These are for the first supercell, and the charges that came out stable, except those whose energy is only an estimate. Each functional relaxes from the last one's structure, and stops once it's predicted to gain under 8 meV more (16 in r²SCAN, after its first step), so distances may be a few hundredths of an Å off its own minimum, or still the last one's. One k-point can split bonds that should be equal, by as much as 6% for a soft centre in a narrow gap, and so a splitting of that size doesn't show a real distortion. A guest's move off its site may be false too. Orbitals are Kohn–Sham ones at the supercell's one k-point, which misses the band edges, and count from that functional's own valence-band top with no correction for the cell's charge, so they aren't transition levels. The nearest atoms needn't all be bonded.", "host_band_edges_on_r²SCAN's_structure_with_the_mean_potentials_aligned": {"r²SCAN": {"valence_band_top_eV": 0.0, "conduction_band_bottom_eV": 2.83}, "HSE06": {"valence_band_top_eV": -0.73, "conduction_band_bottom_eV": 3.23}}, "host_static_permittivity_in_r²SCAN_principal_values": [23.8, 46.5, 46.5], "r²SCAN": {"moments_and_shares": "within VASP's atomic spheres", "nearest_atoms_of_the_replaced_atom_Å": {"O": [1.89, 1.89, 1.9, 2.13, 2.14, 2.14]}, "by_charge": {"+1": {"nearest_atoms_Å": {"O": [2.06, 2.07, 2.09, 2.09, 2.09, 2.09]}, "guest_off_its_site_Å": 0.12, "largest_move_of_a_host_atom_Å": 0.13, "the_cell's_moment_μB": 0, "highest_filled_orbital": {"eV": -0.16, "percent_on_the_guest": 0}, "lowest_empty_orbital": {"eV": 2.17, "percent_on_the_guest": 25}}, "-1": {"nearest_atoms_Å": {"O": [2.23, 2.23, 2.23, 2.24, 2.24, 2.25]}, "guest_off_its_site_Å": 0.11, "largest_move_of_a_host_atom_Å": 0.29, "the_cell's_moment_μB": 0, "highest_filled_orbital": {"eV": 0.82, "percent_on_the_guest": 21}, "lowest_empty_orbital": {"eV": 2.91, "percent_on_the_guest": 0}}}}, "HSE06": {"moments_and_shares": "Hirshfeld's and Voronoi's, in our DFT code", "nearest_atoms_of_the_replaced_atom_Å": {"O": [1.85, 1.85, 1.86, 2.18, 2.19, 2.19]}, "by_charge": {"+1": {"nearest_atoms_Å": {"O": [2.05, 2.06, 2.07, 2.09, 2.09, 2.1]}, "guest_off_its_site_Å": 0.17, "largest_move_of_a_host_atom_Å": 0.14, "the_cell's_moment_μB": 0, "highest_filled_orbital": {"eV": -0.19, "percent_on_the_guest": 0}, "lowest_empty_orbital": {"eV": 3.46, "percent_on_the_guest": 23}}, "-1": {"nearest_atoms_Å": {"O": [2.22, 2.22, 2.24, 2.26, 2.28, 2.28]}, "guest_off_its_site_Å": 0.13, "largest_move_of_a_host_atom_Å": 0.31, "the_cell's_moment_μB": 0, "highest_filled_orbital": {"eV": 1.05, "percent_on_the_guest": 21}, "lowest_empty_orbital": {"eV": 4.3, "percent_on_the_guest": 0}}}}, "DD-RSH-CAM": {"moments_and_shares": "Hirshfeld's and Voronoi's, in our DFT code", "nearest_atoms_of_the_replaced_atom_Å": {"O": [1.84, 1.84, 1.85, 2.19, 2.2, 2.2]}, "by_charge": {"+1": {"nearest_atoms_Å": {"O": [2.05, 2.05, 2.06, 2.08, 2.08, 2.09]}, "guest_off_its_site_Å": 0.17, "largest_move_of_a_host_atom_Å": 0.13, "the_cell's_moment_μB": 0, "highest_filled_orbital": {"eV": -0.21, "percent_on_the_guest": 0}, "lowest_empty_orbital": {"eV": 4.4, "percent_on_the_guest": 24}}, "-1": {"nearest_atoms_Å": {"O": [2.22, 2.22, 2.24, 2.28, 2.29, 2.29]}, "guest_off_its_site_Å": 0.12, "largest_move_of_a_host_atom_Å": 0.32, "the_cell's_moment_μB": 0, "highest_filled_orbital": {"eV": 1.16, "percent_on_the_guest": 23}, "lowest_empty_orbital": {"eV": 5.33, "percent_on_the_guest": 0}}}}}, "structure": {"host": {"relaxed_in": "r²SCAN", "relaxed_by": "our DFT code", "cell": {"a": 5.68, "c": 6.994}, "sites": [["Ba", "3a", 0, 0, 0], ["Ti", "3a", 0, 0, 0.4865], ["O", "9b", 0.1634, 0.8366, 0.3496]], "starting_structure": "a measured one from the Crystallography Open Database"}, "defect_in_r²SCAN": {"supercell_vectors_Å": [[-5.68, 6.558, -4.663], [2.84, 8.198, 4.663], [5.68, 6.558, -4.663]], "the_16_nearest_atoms_from_the_guest_by_charge_Å": {"+1": [["O", -1.47, -0.84, -1.18], ["O", 1.48, -0.85, -1.17], ["O", -0.01, 1.72, -1.18], ["O", -1.45, 0.85, 1.24], ["O", 1.46, 0.86, 1.23], ["O", 0.02, -1.69, 1.24], ["Ba", -2.86, -1.65, 1.14], ["Ba", 2.87, -1.64, 1.16], ["Ba", 0.0, -3.29, -1.21], ["Ba", -2.86, 1.65, -1.19], ["Ba", 0.01, 0.01, 3.51], ["Ba", 2.87, 1.65, -1.2], ["Ba", 0.0, 3.33, 1.15], ["Ba", 0.01, 0.0, -3.55], ["Ti", -0.01, -3.38, 2.29], ["Ti", -2.93, 1.7, 2.27]], "-1": [["O", -1.59, -0.94, -1.24], ["O", 1.6, -0.94, -1.23], ["O", 0.03, -1.78, 1.34], ["O", -1.54, 0.87, 1.37], ["O", 1.54, 0.91, 1.35], ["O", -0.01, 1.86, -1.26], ["Ba", -2.85, -1.64, 1.14], ["Ba", 0.0, -3.28, -1.19], ["Ba", 2.87, -1.63, 1.17], ["Ba", -2.85, 1.67, -1.18], ["Ba", -0.01, 3.31, 1.16], ["Ba", 0.01, 0.01, 3.51], ["Ba", 2.87, 1.65, -1.19], ["Ba", 0.01, 0.01, -3.54], ["Ti", -2.92, 1.7, 2.27], ["Ti", 0.0, -3.36, 2.31]]}}}, "notes": {"on all the methods": ["Charges from +1 to −1 were calculated, in a supercell of 60 atoms whose images lie 9.8 Å apart. There, at one mean-value k-point, away from Γ, VASP relaxed 32 defect structures with PBEsol, and then, with r²SCAN, the best at each charge that the defect held. A relaxation stops, often at its first step in the second functional, once it is predicted to gain under 4 meV more in the first or 8 meV in the second (16 after its first step), and that gain is counted. One that runs out of steps may have up to 50 meV left. The size correction (after Kumagai and Oba) uses a static permittivity of 24 to 47 by axis. Of the structures in PBEsol, 20 began from random distortions, at charges of +1, 0 and −1. Where PBEsol left other forms near the best there, the lowest few were relaxed in r²SCAN too. That stage found no clearly lower state that is counted.", "Spin–orbit coupling is left out, and could move a level in the 6p shell of Bi by half an eV or more, though hardly one in its 6s shell.", "Only the nearest neighbours are listed, so longer bonds may be left out.", "Every value leaves out spin–orbit coupling, which in r²SCAN hardly changes the host's gap.", "The host was relaxed with its symmetry kept. On a coarser k-mesh that both codes took, VASP's gap with the supercell's PAW files differs from our DFT code's in HSE06 by −0.079 eV (−2.0%), and in DD-RSH-CAM by −0.089 eV (−1.8%). The conduction-band bottom is set by our DFT code's gap, so depths below it from VASP's cells would change by as much against VASP's own.", "DD-RSH-CAM's share of exact exchange comes from the electronic permittivity in r²SCAN, and wasn't made self-consistent. Fitted to the screening in the random-phase approximation on r²SCAN's bands, its inverse range is 1.46 Å⁻¹.", "The search can still miss a lower structure. In 91 settled defects of a random sample, twelve further random starting structures at each charge that they held lowered the least energy at some Fermi level by over 0.1 eV in 11, in r²SCAN's first supercell. The median of those falls was 0.4 eV (17% of the gap), and the largest 1.9 eV. Counting unstable charges too, 27 of 424 states fell by over 0.1 eV. This record's values include no such further random structures.", "To scale any error here, 0.1 eV is 2.5% of this crystal's gap in HSE06. The tests and other runs of ours that the methods' notes cite mostly used earlier builds of the programs."], "on r²SCAN": ["Aligned by the mean electrostatic potential, HSE06's valence-band top lies 0.73 eV below r²SCAN's, and its conduction-band bottom 0.41 eV above r²SCAN's, whose gap is 2.83 eV with the supercell's settings. Unless it is said below, a deep level stays put while those edges move, so its depth changes by that edge's shift.", "With r²SCAN, VASP also relaxed the states that are stable or nearly so in a larger supercell, of 130 atoms whose images lie 12.7 Å apart, and corrected them likewise. That changed their energies by +0.05 eV at +1, +0.01 eV at 0 and +0.05 eV at −1. The results include those changes, while the structures and the relaxation that follows a capture are the first cell's. Any other charge takes the change of the nearest one that was repeated. Counting from the valence-band top, the first cell alone gave (+1/−1) at 2.07 eV.", "The level (+1/−1) takes more than one electron at once (negative U), and there the charge 0 lies 0.15 eV higher.", "At a charge of +1, it has 6 O at 2.06 to 2.09 Å, where Ti had 6 O at 1.87 to 2.16 Å. At a charge of −1, it has 6 O at 2.24 Å, where Ti had 6 O at 1.87 to 2.16 Å.", "At a charge of 0 the defect can capture an electron from the conduction-band bottom, which frees 2.04 eV. The atoms then move, by 0.9 amu^½ Å in mass-weighted distance, and give 0.88 eV to phonons, so the emission peaks at 1.16 eV. Of that relaxation, 0.33 eV is the correction for the cell's size, mostly for the ions' polarisation beyond it. The motion and its forces are only those within the cell. By the forces that set off that motion, the phonons' mean energy is 88 meV, and so the Huang–Rhys factor is 9.9. That makes the band 0.66 eV wide at half its height in the cold, and 0.68 eV at 300 K. The two states' parabolas cross 0.38 eV up, which is the classical barrier to capture without light. Any error in HSE06's gap passes into these energies. This capture is at the level (0/−1), 1.92 eV above the valence-band top and 2.04 eV below the conduction-band bottom. That isn't among the levels above, since the state at a charge of 0 misses being stable by 0.15 eV where it comes nearest. In that state, with one unpaired electron and 73% of the atoms' spin on one Bi and six O, it has 6 O at 2.17 Å, where Ti had 6 O at 1.87 to 2.16 Å. Stiff modes rule the phonons' mean energy, so the Huang–Rhys factor is a lower bound. The electron is taken from its band's edge, though by this method it first traps itself in this crystal, by 0.26 eV, which would lower the zero-phonon line by as much. In our tests of an earlier version of this method in GaN, emission peaks were 0.15 to 0.9 eV too low, or 4 to 26% of its gap.", "O₂ is taken as no richer than at 1000 K and 1 bar, and all else is at 0 K. With the Fermi level less than 1.29 eV above the valence-band top, or less than 1.11 eV below the conduction-band bottom, its energy is below zero, so it would form until it had pushed the Fermi level back.", "In such a compound of Ti, HSE06's gap may be too wide as well as too narrow, and the levels' depths err with it. The edges' error also passes into the formation energies of charged states, and of those with a shallow or localised carrier.", "The chemical potentials rest on energies at 0 K in r²SCAN, by our DFT code, of the elements, the host and any competing phases, each relaxed within its symmetry and searched for lower magnetic states in small cells. Those phases were picked from lists of known and predicted crystals by earlier calculations and learned potentials' estimates, so one may have been missed. Unmeasured cells that seem to be only the host with a little of the guest weren't counted.", "The formation energy depends only on the difference between the two chemical potentials, and other pairs may give the same."], "on HSE06": ["Our DFT code then relaxed the perfect cell and three of the defect's structures in HSE06, on the same lattice. The perfect cell's atoms moved by up to 0.04 Å, which gained 0.23 eV, and the defect's structures were given the same moves beforehand. The valence-band top and the gap of 4.16 eV are HSE06's by our DFT code for the crystal's own cell, whose atoms were relaxed likewise, but on a k-mesh and with its symmetry kept. That widened the gap by 0.20 eV.", "At each structure's end our DFT code searched for a lower electronic state, with the net spin free. The atoms were held in that search, so it can miss a state that is lower only once they have moved. For the states that count it found none more than 0.03 eV lower.", "With r²SCAN, VASP also relaxed the states that are stable or nearly so in a larger supercell, of 130 atoms whose images lie 12.7 Å apart, and corrected them likewise. That changed their energies by +0.05 eV at +1, +0.01 eV at 0 and +0.05 eV at −1. HSE06 wasn't run in that cell, and its energies at those charges are given the same changes. Any other charge takes the change of the nearest one that was repeated.", "As the Fermi level rises through the gap, the defect's charge goes from +1 to −1. (+1/−1) lies 2.11 eV above the valence-band top and 2.05 eV below the conduction-band bottom. It takes more than one electron at once (negative U), and there the charge 0 lies 0.27 eV higher.", "Counting from the valence-band top, the study from r²SCAN's energies, in HSE06's gap of 3.96 eV on r²SCAN's structure, has (+1/−1) at 2.07 eV.", "At a charge of +1, it has 6 O at 2.05 to 2.10 Å, where Ti had 6 O at 1.83 to 2.22 Å. At a charge of −1, it has 6 O at 2.22 to 2.28 Å, where Ti had 6 O at 1.83 to 2.22 Å.", "The defect's own relaxation in HSE06 gained 0.08 eV at +1, 0.04 eV at 0 and 0.07 eV at −1.", "The following capture's numbers are only for information, and aren't settled, since one of its two states isn't counted as stable. At a charge of 0 the defect can capture an electron from the conduction-band bottom, which frees 2.32 eV. The atoms then move, by 1.0 amu^½ Å in mass-weighted distance, and give 1.01 eV to phonons, so the emission peaks at 1.31 eV. Of that relaxation, 0.36 eV is the correction for the cell's size, mostly for the ions' polarisation beyond it. The motion and its forces are only those within the cell. By the forces that set off that motion, the phonons' mean energy is 88 meV, and so the Huang–Rhys factor is 11. That makes the band 0.70 eV wide at half its height in the cold, and 0.73 eV at 300 K. The two states' parabolas cross 0.42 eV up, which is the classical barrier to capture without light. Any error in HSE06's gap passes into these energies. This capture is at the level (0/−1), 1.84 eV above the valence-band top and 2.32 eV below the conduction-band bottom. That isn't among the levels above, since the state at a charge of 0 misses being stable by 0.27 eV where it comes nearest. In that state, with one unpaired electron and 72% of the atoms' spin on one Bi and five O, it has 6 O at 2.14 to 2.20 Å, where Ti had 6 O at 1.83 to 2.22 Å.", "In such a compound of Ti, HSE06's gap may be too wide as well as too narrow, and the levels' depths err with it."], "on DD-RSH-CAM": ["Our DFT code then relaxed the perfect cell and three of the defect's structures in DD-RSH-CAM, on the same lattice. The perfect cell's atoms moved by up to 0.04 Å, which gained 0.33 eV, and the defect's structures were given the same moves beforehand. The valence-band top and the gap of 5.19 eV are DD-RSH-CAM's by our DFT code for the crystal's own cell, whose atoms were relaxed likewise, but on a k-mesh and with its symmetry kept. That widened the gap by 0.26 eV. DD-RSH-CAM's share of exact exchange falls from 100% at short range to 19% at long range, which is the inverse of the crystal's electronic permittivity, and is half way between at 0.3 Å. Where a band edge is made of d levels whose shell isn't full, DD-RSH-CAM's gap can be far too wide: by 1 to 3 eV in the monoxides from MnO to NiO (Liu et al., 2020, J. Phys.: Condens. Matter 32, 015502). In our tests it is 0.7 eV too wide in TiO₂, whose shell is empty, and in LiCoO₂, whose cobalt has no moment, it is 6.5 eV where HSE06 gives 4.2.", "At each structure's end our DFT code searched for a lower electronic state, with the net spin free. The atoms were held in that search, so it can miss a state that is lower only once they have moved. For the states that count it found none more than 0.03 eV lower.", "With r²SCAN, VASP also relaxed the states that are stable or nearly so in a larger supercell, of 130 atoms whose images lie 12.7 Å apart, and corrected them likewise. That changed their energies by +0.05 eV at +1, +0.01 eV at 0 and +0.05 eV at −1. DD-RSH-CAM wasn't run in that cell, and its energies at those charges are given the same changes. Any other charge takes the change of the nearest one that was repeated.", "As the Fermi level rises through the gap, the defect's charge goes from +1 to −1. (+1/−1) lies 2.64 eV above the valence-band top and 2.55 eV below the conduction-band bottom. It takes more than one electron at once (negative U), and there the charge 0 lies 0.30 eV higher.", "Counting from the valence-band top, the study from r²SCAN's energies, in HSE06's gap of 4.0 eV, has (+1/−1) at 2.07 eV. That puts (+1/−1) 1.89 eV below HSE06's conduction-band bottom.", "At a charge of +1, it has 6 O at 2.05 to 2.09 Å, where Ti had 6 O at 1.82 to 2.22 Å. At a charge of −1, it has 6 O at 2.22 to 2.29 Å, where Ti had 6 O at 1.82 to 2.22 Å.", "The defect's own relaxation in DD-RSH-CAM gained 0.11 eV at +1, 0.05 eV at 0 and 0.10 eV at −1.", "The following capture's numbers are only for information, and aren't settled, since one of its two states isn't counted as stable. At a charge of 0 the defect can capture an electron from the conduction-band bottom, which frees 2.85 eV. The atoms then move, by 1.0 amu^½ Å in mass-weighted distance, and give 1.10 eV to phonons, so the emission peaks at 1.75 eV. Of that relaxation, 0.37 eV is the correction for the cell's size, mostly for the ions' polarisation beyond it. The motion and its forces are only those within the cell. By the forces that set off that motion, the phonons' mean energy is 89 meV, and so the Huang–Rhys factor is 12. That makes the band 0.74 eV wide at half its height in the cold, and 0.76 eV at 300 K. The two states' parabolas cross 0.69 eV up, which is the classical barrier to capture without light. Any error in DD-RSH-CAM's gap passes into these energies. This capture is at the level (0/−1), 2.34 eV above the valence-band top and 2.85 eV below the conduction-band bottom. That isn't among the levels above, since the state at a charge of 0 misses being stable by 0.30 eV where it comes nearest. In that state, with one unpaired electron and 82% of the atoms' spin on one Bi and six O, it has 6 O at 2.13 to 2.20 Å, where Ti had 6 O at 1.82 to 2.22 Å."]}, "run_times": ["HSE06 single point, with a search for lower states, in our DFT code, 2 runs (60 atoms): 140 to 247 s each on 8 vCPUs (AMD EPYC, Intel Xeon).", "HSE06 relaxation, with a search for lower states, in our DFT code, 4 runs (60 atoms): 240 to 746 s each on 8 vCPUs (AMD EPYC, Intel Xeon).", "HSE06 band edges of the host in our DFT code (5 atoms): 7 s on 16 vCPUs (AMD EPYC).", "HSE06 relaxation of the host's own cell in our DFT code (5 atoms): 13 s on 8 vCPUs (AMD EPYC).", "HSE06 band edges of the host in our DFT code (5 atoms): 16 s on 8 vCPUs (Intel Xeon).", "DD-RSH-CAM single point, with a search for lower states, in our DFT code, 2 runs (60 atoms): 215 to 341 s each on 8 vCPUs (AMD EPYC, Intel Xeon).", "DD-RSH-CAM relaxation, with a search for lower states, in our DFT code, 4 runs (60 atoms): 403 to 1,781 s each on 8 vCPUs (AMD EPYC, Intel Xeon).", "DD-RSH-CAM band edges of the host in our DFT code (5 atoms): 13 s on 16 vCPUs (AMD EPYC).", "DD-RSH-CAM relaxation of the host's own cell in our DFT code (5 atoms): 23 s on 8 vCPUs (AMD EPYC).", "DD-RSH-CAM band edges of the host in our DFT code (5 atoms): 83 s on 8 vCPUs (Intel Xeon).", "HSE06 single point of a reference in our DFT code, 2 runs (2 atoms): 30 to 37 s each on 8 vCPUs (AMD EPYC).", "r²SCAN single point, with a search for lower states, in our DFT code, 3 runs (60 atoms): 25 to 155 s each on 8 vCPUs (AMD EPYC, Intel Xeon).", "r²SCAN single point of a reference in our DFT code, 2 runs (2 atoms): 5 to 6 s each on 8 vCPUs (AMD EPYC).", "G₀W₀ of the host in our DFT code (5 atoms): 6 s on 16 vCPUs (AMD EPYC).", "G₀W₀ of a doped supercell in our DFT code, 2 runs (60 atoms): 40 to 148 s each on 16 vCPUs (AMD EPYC, Intel Xeon)."]}